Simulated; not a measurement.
{"formula": "Pr3Pt3Sb4", "space_group": "I-43d", "property": "Mössbauer parameters", "of": {"nucleus": "121Sb"}, "method": {"name": "r²SCAN", "program": "our DFT code", "known_error": "In our tests its isomer shifts missed 16 measured ones by 0.5 mm/s on average, and its quadrupole couplings missed 83 measured ones of various elements, three of them Sb's, by 10% in the median."}, "notes": ["The parameters are for atoms at rest. Velocities are for the γ ray of 37.13 keV. The coupling is eQVzz, for the ground level's tabulated quadrupole moment Q of −543 mb (Stone, IAEA, INDC(NDS)-0833, 2021).", "The isomer shift is against InSb, from the density at the nucleus by a straight line that is fitted to the measured shifts of 16 sites. In our tests that line put InSb itself at +0.47 mm/s, and not at zero. How well it ranks similar crystals hasn't been tested. Any hyperfine field from the 4f moments of Pr is left out.", "Spin–orbit coupling is left out, which can move the gradients at and beside Pt and Sb. In our tests it moved some heavy elements' by next to nothing, and Bi's in Bi₂Se₃ by over half.", "The remaining notes are on the crystal's structure and ground state.", "Pr is calculated as trivalent, with its 4f electrons held in the core, so their moment and levels are left out. Its PAW file is pslibrary's, regenerated with an added f projector that was set by agreement with VASP.", "The ground state's values with spin–orbit coupling are our DFT code's without it, plus the changes that VASP finds in r²SCAN, since our DFT code can't add it with our PAW files that hold 4f electrons in the core."], "caution": "The crystal's structure or ground state is in some doubt; see the notes after the results.", "structure": {"cell": {"a": 9.991}, "sites": [["Pr", "12a", 0.375, 0, 0.25], ["Pt", "12b", 0.875, 0, 0.25], ["Sb", "16c", 0.0783, 0.0783, 0.0783]], "relaxed_in": "r²SCAN", "starting_structure": "a calculated one from the Materials Project"}, "values": {"sites": {"Sb": {"isomer_shift_mm_per_s": 0.49, "quadrupole_coupling_mm_per_s": 5.82, "Vzz_1e21_V_per_m2": -13.3, "asymmetry": 0, "Vzz_axis": "along ⟨111⟩"}}}, "ground_state": {"method": "r²SCAN", "program": "our DFT code", "energy_above_hull_meV_per_atom": 38, "magnetic_order_without_4f_moments": "none"}, "notes_on_the_results": {"notes": ["By Löwdin's projections, Sb's valence shell holds 1.63 s and 3.56 p electrons, of which the p orbital along the axis of Vzz holds 1.27 electrons, and the two across it 1.14 each on average. These counts move charge from anions to cations, so they compare only between sites with like neighbours, and to about 0.03 electron. In our tests an imbalance of under 0.2 electron followed the gradient poorly. In a few test crystals an s electron was worth about −19 mm/s of shift, and a p electron +1.", "The remaining notes are on the crystal's structure and ground state.", "Spin–orbit coupling takes the ground state's density of states at the Fermi level from 0.70 to 0.50 per eV per atom. So large a change may come from a sharp peak, and is then unreliable."]}, "run_times": {"this_property": ["Our DFT code, r²SCAN single point with electric field gradients (20 atoms, 8×8×8 k-mesh): 27 s on 16 vCPUs (AMD EPYC).", "Our DFT code, r²SCAN single point with electric field gradients (20 atoms, 6×6×6 k-mesh): 52 s on 4 vCPUs (AMD EPYC).", "Our DFT code, r²SCAN single point (20 atoms, 6×6×6 k-mesh): 72 s on 4 vCPUs (AMD EPYC).", "Together these used 15 vCPU-minutes."]}}